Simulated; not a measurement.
{"formula": "Li2TlIO6", "space_group": "R3", "property": "effective masses", "method": {"name": "r²SCAN without spin–orbit coupling or phonons, as the bare bands' conductivity masses, averaged over each edge's carriers at 300 K", "program": "The DFT code and BoltzTraP2 26.3.1", "known_error": "In our tests against HSE06 with spin–orbit coupling, r²SCAN's mean masses were 8% off for the electrons of 12 semiconductors and 13% off for the holes of nine, which were mostly too light."}, "notes": ["A carrier's mass is the harmonic mean over directions.", "The distance to the next band is the least at one k-point, among the states within 0.1 eV of the edge.", "Coordinates of k are in the reciprocal axes of the conventional cell.", "The remaining notes are on the crystal's structure and ground state.", "The gap in r²SCAN is typically 20 to 30% too narrow, by our tests."], "values": {"electron_mass_mₑ": 0.47, "electron_masses_by_direction_mₑ": {"in the ab plane": 0.51, "along c": 0.4}, "electron_density_of_states_mass_mₑ": 0.46, "effective_density_of_conduction_states_at_300_K_per_cm3": 7.7e+18, "conduction_bottom_at": "Γ", "distance_to_the_next_conduction_band_eV": 4.18, "hole_mass_mₑ": 2.8, "hole_masses_by_direction_mₑ": {"in the ab plane": 3.0, "along c": 2.4}, "hole_density_of_states_mass_mₑ": 7.5, "effective_density_of_valence_states_at_300_K_per_cm3": 5.2e+20, "valence_top_at": "zone-boundary point k = (0, 0.5, 1)", "distance_to_the_next_valence_band_eV": 0.06}, "structure": {"cell": {"a": 5.224, "c": 14.068}, "sites": [["Li", "3a", 0, 0, 0], ["Li", "3a", 0, 0, 0.4845], ["Tl", "3a", 0, 0, 0.2109], ["I", "3a", 0, 0, 0.6984], ["O", "9b", 0.0134, 0.3125, 0.768], ["O", "9b", 0.0191, 0.7247, 0.6145]], "relaxed_in": "r²SCAN", "starting_structure": "a calculated one from the Alexandria database"}, "ground_state": {"method": "r²SCAN", "program": "dft", "energy_above_hull_meV_per_atom": 19, "magnetic_order": "none"}, "run_times": {"this_property": ["r²SCAN single point with band energies (10 atoms, 98 k-points, bands at 78 k-points): 16 s on 4 vCPUs (Intel Xeon).", "r²SCAN single point with band energies, 4 runs (10 atoms, 98 k-points): from 11 s (bands at 270 k-points) to 14 s (bands at 320 k-points) on 16 vCPUs (Intel Xeon), summing to 50 s.", "BoltzTraP2, band interpolation and Boltzmann transport (10 atoms, 4 bands, 617 irreducible k-points): 12 s on 4 vCPUs (AMD EPYC).", "Together these used 15 vCPU-minutes."]}}